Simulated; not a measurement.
{"kind": "a ferroelectric domain wall in a random alloy", "material": "Al₀.₁₆₇Ga₀.₈₃₃N", "phase": "wurtzite (P6₃mc), whose non-polar parent has flat hexagonal layers. That phase is assumed, and needn't be the stable one, nor switch in practice", "condition": "on its own relaxed lattice", "wall": "180° wall on (21-30), an IDB* with a kink every 2½ cells, whose step moves those kinks", "method": "Plane-wave PAW DFT at 0 K, with no applied field and no zero-point energy, in the DFT code, whose builds are named with the runs below. The main method is r²SCAN+rVV10, on whose forces the structures were relaxed. The periodic cell has 216 sites and two walls, and is 28 Å long. It holds one random arrangement (number 2), with the guests spread evenly over the planes, and its lattice is the single domain's, relaxed in the host's shape. The wall's energy is the mean of four walls, from two cells in which the domains have changed places, so that the alloy's local preference for either domain cancels. One wall was then put at four places, 1.0 Å apart, which climbing elastic bands join. The learned potential PET-MAD proposed starts and steps. It relaxed 6 shaken copies of each single domain, 11 of each place of the wall and several starting paths for each band, and DFT tried the lowest. A copy of a single domain in which a row had reversed wasn't counted, though in a rich alloy one can be lower. The values in r²SCAN, PBEsol, LDA and HSE06 are single points on the main method's structures, stretched as each one's lattice of the pure host is, which tend to agree better than separate relaxations would. In a rich alloy the pure host's stretch leaves the other methods under stress. The DFT code's energies are on a shifted 2×2×1 k-mesh, at a cutoff of 540 eV (510 in HSE06). Its search for lower electronic states was on for each of those points, which were closed shells, without spin. Each step reverses only two columns, so its barrier goes by the few cations in those, and no mean is given.", "numerical_checks": "One arrangement in a small cell is only a sample. Along one series of AlScN the wall's energy strayed from a smooth trend by up to about 20%. Barriers hold only for the cell that is named, since in AlN eight lone defects' effects on one changed by 100% of their mean size, on average, in a cell of twice the area.", "series": ["The 180° wall on (21-30), an IDB* with a kink every 2½ cells, whose step moves those kinks, in AlN alloyed with Ga, in arrangement 2, changing the share of its Al that is replaced", "The 180° wall on (21-30), an IDB* with a kink every 2½ cells, whose step moves those kinks, in AlN with about 83% of its Al replaced, in arrangement 2, changing the guests"], "lab_check": "No measured barrier or binding energy was found, nor any directly measured wall energy, so those are unchecked. The main method met five of six marks on walls' structure and gap, which were set beforehand. At GaN's (10-10) wall one domain's Ga layers lie 7.5 pm along c from the other's N layers, against a measured 8 ± 1 (7% less), and the wall expands by 4.7 pm, against 0 ± 4, which is the miss (1.7% of the planes' spacing; Labat et al., doi:10.1021/acsnano.5b03857). That plane is lower than (11-20), as is seen. The gap there is unchanged within 0.4%, where luminescence suggests a fall of 0.55% (arXiv:1607.04036). That met its mark only barely, so small changes of a gap shouldn't be trusted. In GaN with 31% Sc, the steps between facing columns are 2% larger for the metals, and 15% smaller for N, than those imaged in a film that its authors modelled at that share (arXiv:2312.08645).", "wall_energy_mJ_per_m2": {"r²SCAN+rVV10": 375, "r²SCAN": 356, "PBEsol": 352, "LDA": 377, "HSE06": 350}, "agreement": "The methods agree on the sign of the wall's energy, and span 7% of the largest value.", "frame": "The wall lies in the xy plane, with the domain A above it and B below, and a step moves it upwards, so that B grows. From the non-polar parent, A's cations are shifted against its anions towards +x, and B's towards −x, and at a 90° wall both towards +z as well. A row is a line of atoms along x.", "steps": [{"band": 1, "cations_in_the_rows_that_reverse": {"Ga": 3, "Al": 1}, "barrier_upwards_and_downwards_eV": {"r²SCAN+rVV10": [1.262, 1.25], "r²SCAN": [1.264, 1.253], "PBEsol": [1.178, 1.166], "LDA": [1.214, 1.207], "HSE06": [1.26, 1.252]}}, {"band": 2, "cations_in_the_rows_that_reverse": {"Ga": 4}, "barrier_upwards_and_downwards_eV": {"r²SCAN+rVV10": [1.043, 1.055], "r²SCAN": [1.044, 1.056], "PBEsol": [0.995, 1.006], "LDA": [1.04, 1.047], "HSE06": [1.053, 1.061]}}, {"band": 3, "cations_in_the_rows_that_reverse": {"Al": 1, "Ga": 3}, "barrier_upwards_and_downwards_eV": {"r²SCAN+rVV10": [1.24, 1.251], "r²SCAN": [1.241, 1.253], "PBEsol": [1.155, 1.165], "LDA": [1.196, 1.206], "HSE06": [1.24, 1.251]}}], "in_r²SCAN+rVV10": {"lattice_Å": {"a": 3.164, "c": 5.146}, "shift_between_the_domains_as_a_share_of_the_pure_host's": 1.074, "wall's_area_in_the_cell_Å2": 86.1, "pure_host's_wall_energy_mJ_per_m2": 292, "bonds_and_charges": {"about": "An ion's neighbours are the counter-ions within 1.27 times the mean of its three shortest bonds.", "in_a_single_domain": {"Ga": {"ions_by_number_of_neighbours": {"4": 90}, "shortest_mean_longest_bond_Å": [1.934, 1.944, 1.968], "least_and_most_Bader_charge": [1.66, 1.67]}, "N": {"least_and_most_Bader_charge": [-2.28, -1.67]}, "Al": {"ions_by_number_of_neighbours": {"4": 18}, "shortest_mean_longest_bond_Å": [1.884, 1.892, 1.903], "least_and_most_Bader_charge": [2.5, 2.5]}}, "within_2.9_Å_of_the_walls": {"Ga": {"ions_by_number_of_neighbours": {"4": 40}, "shortest_mean_longest_bond_Å": [1.9, 1.938, 1.993], "least_and_most_Bader_charge": [1.66, 1.69]}, "N": {"least_and_most_Bader_charge": [-2.09, -1.67]}, "Al": {"ions_by_number_of_neighbours": {"4": 8}, "shortest_mean_longest_bond_Å": [1.855, 1.885, 1.911], "least_and_most_Bader_charge": [2.5, 2.5]}}}}, "gap_on_the_k-mesh,_which_misses_Γ,_in_a_single_domain_and_with_the_walls_eV": {"r²SCAN+rVV10": [3.67, 3.7], "HSE06": [4.54, 4.57]}, "structure_in_r²SCAN+rVV10": {"about": "The atoms within 2.9 Å of the plane where the domains were joined, in Å.", "cell": [[10.291, 0.0, 0.0], [0.0, 8.37, 0.0], [0.017, 2.986, 28.061]], "atoms": ["Ga -0.473 2.397 -2.779", "N 2.773 2.396 -2.802", "Ga 4.715 2.392 -2.784", "N 7.866 2.349 -2.798", "Ga 2.117 4.184 -2.447", "N 0.171 4.207 -2.469", "Ga 7.265 4.171 -2.445", "N 5.321 4.196 -2.402", "Ga -0.460 7.777 -1.731", "N 2.765 7.773 -1.762", "Ga 4.704 7.770 -1.738", "N 7.890 7.810 -1.743", "Ga 2.145 1.188 -1.452", "N 0.169 1.195 -1.431", "Al 7.278 1.182 -1.444", "N 5.369 1.175 -1.447", "Ga -0.414 4.820 -0.734", "N 2.789 4.810 -0.754", "Al 4.699 4.811 -0.740", "N 7.909 4.789 -0.744", "Ga 2.147 6.567 -0.392", "N 0.167 6.595 -0.345", "Ga 7.286 6.554 -0.409", "N 5.304 6.530 -0.392", "Ga 0.256 1.805 0.411", "N 2.231 1.795 0.386", "Ga 5.414 1.815 0.385", "N 7.402 1.773 0.346", "Ga 2.831 3.563 0.739", "N -0.325 3.585 0.774", "Ga 7.986 3.544 0.738", "N 4.817 3.598 0.699", "Al 0.280 7.176 1.444", "N 2.190 7.187 1.455", "Ga 5.400 7.177 1.440", "N 7.374 7.171 1.426", "Ga 2.854 0.592 1.747", "N -0.339 0.546 1.749", "Ga 8.012 0.580 1.731", "N 4.792 0.603 1.745", "Al 0.284 4.196 2.433", "N 2.173 4.188 2.440", "Ga 5.431 4.189 2.425", "N 7.367 4.185 2.443", "Ga 2.840 5.975 2.797", "N -0.314 5.961 2.751", "Ga 8.023 5.978 2.780", "N 4.780 5.971 2.798"]}, "run_times": ["r²SCAN+rVV10 relaxation of the unit cell, with starts or steps proposed by the learned potential PET-MAD, and its Berry phases (4 atoms): 26 s on 8 vCPUs (AMD EPYC).", "r²SCAN+rVV10 relaxations and elastic bands of a clean wall in the DFT code, with starts or steps proposed by the learned potential PET-MAD (108 atoms): 710 s on 8 vCPUs (AMD EPYC).", "r²SCAN+rVV10 single points, with a search for lower electronic states (108 atoms): 142 s on 8 vCPUs (AMD EPYC).", "r²SCAN+rVV10 relaxations of the alloy's two single domains, in the DFT code, with starts or steps proposed by the learned potential PET-MAD (216 atoms): 479 s on 16 vCPUs (AMD EPYC).", "r²SCAN+rVV10 relaxations of the alloy with the wall at one place, in the DFT code, with starts or steps proposed by the learned potential PET-MAD, 5 runs (216 atoms): 338 to 429 s each on 16 vCPUs (AMD EPYC).", "r²SCAN+rVV10 elastic bands of one step of the wall, in the DFT code, with starts or steps proposed by the learned potential PET-MAD, 3 runs (216 atoms): 1,314 to 1,538 s each on 16 vCPUs (AMD EPYC).", "r²SCAN+rVV10 single points, with a search for lower electronic states (216 atoms): 887 s on 16 vCPUs (AMD EPYC).", "r²SCAN relaxation of the unit cell, with starts or steps proposed by the learned potential PET-MAD, and its Berry phases (4 atoms): 22 s on 8 vCPUs (AMD EPYC).", "r²SCAN single points, with a search for lower electronic states (216 atoms): 1,010 s on 16 vCPUs (Intel Xeon).", "PBEsol relaxation of the unit cell, with starts or steps proposed by the learned potential PET-MAD, and its Berry phases (4 atoms): 20 s on 8 vCPUs (AMD EPYC).", "PBEsol single points, with a search for lower electronic states (216 atoms): 478 s on 16 vCPUs (AMD EPYC).", "LDA relaxation of the unit cell, with starts or steps proposed by the learned potential PET-MAD, and its Berry phases (4 atoms): 17 s on 8 vCPUs (AMD EPYC).", "LDA single points, with a search for lower electronic states (216 atoms): 456 s on 16 vCPUs (AMD EPYC).", "HSE06 relaxation of the unit cell, with starts or steps proposed by the learned potential PET-MAD (4 atoms): 19 s on 8 vCPUs (AMD EPYC).", "HSE06 single points, with a search for lower electronic states (216 atoms): 188 s on one H200."]}